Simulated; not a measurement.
{"formula": "Bi2MgTiO6", "space_group": "R3", "property": "Raman spectrum", "method": {"name": "harmonic modes at Γ, from force constants, Born charges and Raman tensors by perturbation theory in r²SCAN, with Placzek's formula for a powder's areas at 532 nm and 300 K, off resonance", "program": "The DFT code, with our own scripts for the modes, their symmetries and their areas", "known_error": "In our tests on 40 insulators, half of 110 measured Raman lines were met within 1.4%, and nine in ten within 7%; the line of largest area was the one that is measured strongest in 8 of 10 crystals (whose spectra we took from memory), and no efficiency was set against a measured one."}, "notes": ["Strongest means of largest area. Widths aren't calculated, and a narrow line may stand taller.", "Only a few kinds of bond are examined in naming a mode's motion, so it may also stretch others.", "The vibrations are calculated without spin–orbit coupling, which can shift them with such heavy atoms.", "Stability away from Γ wasn't calculated.", "The remaining notes are on the crystal's structure and ground state.", "With spin–orbit coupling a gap in r²SCAN is usually too narrow, so it needn't be nearer the real one than the gap without."], "caution": "Some of these results are doubtful; see the notes after them.", "values": {"lines_allowed_by_symmetry": 18, "strongest_line_cm-1": 164, "strongest_line_percent_of_area": 20, "strongest_line_efficiency_1e-9_per_cm_per_sr": 670, "total_efficiency_1e-9_per_cm_per_sr": 3400, "lines": [{"frequency_cm-1": 79, "symmetry": "E", "area_percent_of_strongest": 91, "kinetic_energy_and_motion": "Bi 91%"}, {"frequency_cm-1": 114, "symmetry": "A", "area_percent_of_strongest": 1, "kinetic_energy_and_motion": "Bi 91%"}, {"frequency_cm-1": 137, "symmetry": "E", "area_percent_of_strongest": 62, "kinetic_energy_and_motion": "O 52%, Bi 31%"}, {"frequency_cm-1": 164, "symmetry": "A", "area_percent_of_strongest": 100, "kinetic_energy_and_motion": "O 66%, Bi 18%"}, {"frequency_cm-1": 242, "symmetry": "A", "area_percent_of_strongest": 9, "kinetic_energy_and_motion": "O 69%"}, {"frequency_cm-1": 243, "symmetry": "E", "area_percent_of_strongest": 4, "kinetic_energy_and_motion": "O 85%"}, {"frequency_cm-1": 285, "symmetry": "A", "area_percent_of_strongest": 35, "kinetic_energy_and_motion": "O 94%"}, {"frequency_cm-1": 316, "symmetry": "E", "area_percent_of_strongest": 34, "kinetic_energy_and_motion": "O 55%, Ti 25%, Mg 16%"}, {"frequency_cm-1": 326, "symmetry": "A", "area_percent_of_strongest": 31, "kinetic_energy_and_motion": "Mg 69%, O 30%"}, {"frequency_cm-1": 327, "symmetry": "E", "area_percent_of_strongest": 15, "kinetic_energy_and_motion": "Mg 58%, O 36%"}, {"frequency_cm-1": 353, "symmetry": "E", "area_percent_of_strongest": 25, "kinetic_energy_and_motion": "O 91%"}, {"frequency_cm-1": 384, "symmetry": "A", "area_percent_of_strongest": 11, "kinetic_energy_and_motion": "Ti 58%, O 32%"}, {"frequency_cm-1": 402, "symmetry": "E", "area_percent_of_strongest": 19, "kinetic_energy_and_motion": "O 95%"}, {"frequency_cm-1": 473, "symmetry": "A", "area_percent_of_strongest": 6, "kinetic_energy_and_motion": "O 98%"}, {"frequency_cm-1": 488, "symmetry": "E", "area_percent_of_strongest": 11, "kinetic_energy_and_motion": "O 80%"}, {"frequency_cm-1": 539, "symmetry": "E", "area_percent_of_strongest": 14, "kinetic_energy_and_motion": "O 83%, Ti 16%; stretches Ti–O"}, {"frequency_cm-1": 554, "symmetry": "A", "area_percent_of_strongest": 9, "kinetic_energy_and_motion": "O 96%; stretches Ti–O"}, {"frequency_cm-1": 705, "symmetry": "A", "area_percent_of_strongest": 32, "kinetic_energy_and_motion": "O 98%; stretches Ti–O"}], "optical_modes_by_where_symmetry_allows_them": {"Raman and infrared": "9A + 9E"}, "mean_electronic_permittivity": 5.77}, "structure": {"cell": {"a": 5.589, "c": 13.98}, "sites": [["Bi", "3a", 0, 0, 0], ["Bi", "3a", 0, 0, 0.493], ["Mg", "3a", 0, 0, 0.7162], ["Ti", "3a", 0, 0, 0.2173], ["O", "9b", 0.1041, 0.3623, 0.7821], ["O", "9b", 0.1108, 0.7722, 0.2795]], "relaxed_in": "r²SCAN", "starting_structure": "a calculated one from the Materials Project"}, "ground_state": {"method": "r²SCAN", "program": "dft", "energy_above_hull_meV_per_atom": 14, "magnetic_order": "none"}, "notes_on_the_results": {"notes": ["The line at 79 cm⁻¹ is 91% as strong as the strongest, so a small error could make them change places.", "In the vibration at 164 cm⁻¹, with the largest move of an atom taken as 0.1 Å, the first-order changes of length include +0.02 Å for Mg–O (2.03 to 2.17 Å long) and −0.10 to +0.07 Å for Bi–O (2.23 to 2.58 Å long, and changing most at 2.58).", "For the three strongest lines, the sites with at least 15% of the kinetic energy are: O2 (42%), O1 (24%) and Bi1 (16%) in the A line at 164 cm⁻¹; Bi2 (48%) and Bi1 (43%) in the E line at 79 cm⁻¹; O2 (38%) and Bi1 (18%) in the E line at 137 cm⁻¹. An element's sites are numbered in the structure's order.", "Polar modes are given at their transverse frequencies, with only the Raman area that is scattered within about 15 cm⁻¹ of those. Their longitudinal and oblique waves scatter at other frequencies, up to 711 cm⁻¹, and are left out of the lines, the total and the shares.", "The remaining notes are on the crystal's structure and ground state.", "Without spin–orbit coupling, a wide gap in r²SCAN of an oxide of Bi is typically within about 10% of the measured edge of absorption."]}, "run_times": {"this_property": ["r²SCAN DFPT Γ-point phonons, permittivity and Born charges with their ground state (10 atoms, 4×4×4 k-mesh, further k-points of its own for the field's response): 38 s on 4 vCPUs (Intel Xeon 6975P-C).", "r²SCAN DFPT Raman tensors and χ⁽²⁾ with their ground state (10 atoms, 3×3×3 k-mesh, 6×6×6 k-mesh for the density and further k-points of its own for the field's response): 48 s on 16 vCPUs (Intel Xeon).", "Together these used 15 vCPU-minutes."]}}